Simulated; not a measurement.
{"formula": "Eu", "space_group": "Cmme", "property": "the elastic constants, and the bulk, shear and Young's moduli, in HSE06+D3", "method": {"name": "small strains in HSE06, starting from the crystal as relaxed in HSE06+D3", "program": "dft", "run_in": "HSE06+D3", "by_quantity": ["elastic constant C₁₁, elastic constant C₁₂, elastic constant C₁₃, elastic constant C₃₃, elastic constant C₄₄, elastic constant C₆₆: HSE06+D3; in the listed cell's axes, as a mean over any domains of the calculated Cmme structure"], "in_general": "The crystal is relaxed in HSE06, with D3 dispersion if its ground state is in HSE06+D3 or has layers, chains or molecules, and strained slightly along each independent direction, in its magnetic order. Each cell's atoms are relaxed on a coarse k-mesh, and r²SCAN's change of stress on a fine one corrects for that, except in magnetic, correlated or nearly gapless insulators. The moduli are Hill's means at 0 K. The DFT code relaxes the crystal and each strained cell's atoms, and gives the stresses. Our own scripts combine them and fit the constants."}, "caution": "Some of these results are doubtful; see the notes after them.", "values": {"bulk_modulus_in_HSE06+D3_in_GPa": 14, "shear_modulus_in_HSE06+D3_in_GPa": 11, "Young's_modulus_in_HSE06+D3_in_GPa": 26}, "structure": {"cell": {"a": 4.655, "b": 6.241, "c": 6.141}, "sites": [["Eu", "4g", 0, 0.25, 0.2404]], "relaxed_in": "HSE06+D3", "starting_structure": "a measured one from the Crystallography Open Database"}, "notes_on_the_results": {"notes": ["The DFT code strained the relaxed crystal in HSE06+D3. Its largest moment is 7.26 μB. Its stresses are corrected for a coarse k-mesh by runs of r²SCAN+rVV10. r²SCAN has next to no gap there, so that correction is rough.", "Elastic constants in GPa (atoms relaxed under strains of about 2%, x along a and y in the plane of a and b): C₁₁ = 18.7, C₁₂ = 10.4, C₁₃ = 10.9, C₂₂ = 32.3, C₂₃ = 0.8, C₃₃ = 30.4, C₄₄ = 5.8, C₅₅ = 19.3, C₆₆ = 18.4.", "A polycrystal, by Hill's mean: bulk modulus 13.9 GPa, shear modulus 10.8 GPa, Young's modulus 25.7 GPa, Poisson's ratio 0.19. The crystal is so anisotropic that the mean is only a rough guide, since Reuss's and Voigt's bounds put the shear modulus between 8.8 and 12.7 GPa.", "With 243 k-points on the coarse mesh in place of 128, the bulk and shear moduli are 13.9 and 10.7 GPa, and single strains' stiffnesses move by up to 3%.", "Held at the hybrid's lattice and not its own, and with its atoms relaxed, r²SCAN+rVV10 gives a bulk modulus of 12.7 GPa and a shear modulus of 9.3 GPa."], "on_the_method": {"caveats": ["The DFT code strained the relaxed crystal in HSE06+D3. Its largest moment is 7.26 μB. Its stresses are corrected for a coarse k-mesh by runs of r²SCAN+rVV10.", "r²SCAN has next to no gap there, so that correction is rough.", "With 243 k-points on the coarse mesh in place of 128, the bulk and shear moduli are 13.9 and 10.7 GPa, and single strains' stiffnesses move by up to 3%."]}}, "run_times": {"this_calculation": ["r²SCAN+rVV10 relaxation in a fixed cell for the elastic constants, 7 runs (4 atoms, 2,166 k-points, spin-polarised): from 83 s to 5.4 min (both of those: 3 steps) on 16 vCPUs, summing to 25 min.", "HSE06+D3 relaxation in a fixed cell for the elastic constants, 7 runs (4 atoms, 128 k-points, spin-polarised): from 6.3 min (2 steps) to 31 min (4 steps) on 16 vCPUs, summing to 1.8 h.", "r²SCAN+rVV10 single point for the elastic constants, 13 runs (4 atoms, spin-polarised): from 39 s (128 k-points) to 1.7 min (243 k-points) on 4 vCPUs (Intel Xeon), summing to 16 min.", "r²SCAN+rVV10 single point for the elastic constants, 7 runs (4 atoms, 2,166 k-points, spin-polarised): 31 s to 3.0 min each on 16 vCPUs, summing to 8.8 min.", "HSE06+D3 single point for the elastic constants, 2 runs (4 atoms, 243 k-points, spin-polarised): 3.6 to 7.1 min each on 32 vCPUs.", "HSE06+D3 single point for the elastic constants, 4 runs (4 atoms, 243 k-points, spin-polarised): 5.6 to 9.8 min each on 16 vCPUs, summing to 29 min.", "Together these used 52 vCPU-hours."]}}